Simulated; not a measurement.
{"material": "amorphous Ta₅₂Ba₁₉Ti₁₇Zr₁₂ oxide", "nominal_atomic_percent": {"Ba": 6.19, "O": 67.43, "Ta": 16.94, "Ti": 5.54, "Zr": 3.91}, "how_its_cells_were_made": "The learned potential PET-MAD-S 1.6 cooled 6 melts of about 100 atoms (starting temperature 3900 to 4400 K) at 85 to 97 K/ps, with its pressure corrected to DFT's, to 45% of their starting temperature, and then to 300 K in a few ps. VASP, in r²SCAN+rVV10 without spin, then relaxed each glass's atoms and volume at 0 K. Springs kept the hot anions from pairing. So fast a quench leaves more disorder than a real glass has, and the composition may really crystallise or unmix.", "cell": "Number 6 of 6. One cell's values scatter about the glass's.", "atoms_in_the_cell": {"Ba": 6, "O": 69, "Ta": 18, "Ti": 5, "Zr": 4}, "structure": {"method": "A learned potential's quench, last relaxed in r²SCAN+rVV10 by our DFT code.", "cubic_cell_side_angstrom": 11.401, "positions_angstrom": {"Ba": [[8.83, 1.53, 4.81], [0.09, 4.78, 6.43], [4.7, 7.48, 4.73], [4.54, 10.27, 7.89], [4.53, 6.23, 0.91], [7.97, 2.11, 9.12]], "O": [[4.16, 11.4, 10.85], [6.4, 7.42, 11.01], [11.29, 9.74, 7.8], [2.61, 1.92, 7.69], [6.18, 1.45, 11.19], [4.02, 3.2, 9.36], [4.65, 6.05, 9.56], [0.32, 0.53, 0.6], [1.48, 4.06, 8.44], [7.77, 11.13, 1.01], [6.65, 4.76, 0.1], [7.7, 3.67, 3.68], [6.16, 9.3, 1.43], [8.72, 6.12, 4.34], [0.48, 3.19, 10.84], [4.01, 3.0, 0.75], [2.81, 7.21, 2.92], [6.35, 3.9, 8.43], [0.35, 4.8, 1.29], [5.53, 1.3, 8.31], [9.81, 9.82, 0.81], [4.11, 4.76, 7.43], [1.12, 0.33, 9.19], [9.35, 2.41, 11.39], [2.23, 10.66, 6.72], [7.51, 6.24, 9.22], [9.3, 6.39, 7.09], [11.02, 7.72, 9.62], [11.31, 10.68, 3.42], [4.93, 0.13, 2.07], [2.27, 10.88, 1.6], [8.65, 9.21, 3.16], [2.07, 6.7, 8.94], [6.02, 5.47, 3.17], [10.86, 2.13, 8.59], [1.12, 8.78, 4.79], [8.95, 4.84, 1.44], [3.16, 8.12, 6.71], [9.02, 3.81, 6.23], [1.12, 5.19, 4.0], [0.17, 0.82, 6.32], [1.72, 7.07, 0.49], [2.7, 4.71, 2.06], [2.39, 1.78, 10.81], [0.53, 9.55, 10.94], [9.79, 8.78, 5.73], [7.83, 7.01, 1.67], [4.03, 2.5, 3.46], [2.39, 0.46, 4.1], [11.19, 7.42, 2.69], [1.57, 2.42, 2.34], [6.25, 1.38, 4.14], [9.03, 0.41, 7.29], [8.83, 8.88, 8.67], [5.95, 7.98, 8.07], [10.32, 1.38, 2.52], [4.08, 1.28, 5.92], [8.67, 8.14, 11.01], [6.43, 10.01, 10.13], [5.84, 3.17, 6.05], [0.35, 7.34, 7.0], [2.78, 9.23, 9.99], [6.51, 5.89, 6.34], [1.64, 2.83, 5.23], [3.89, 4.72, 4.63], [2.61, 4.76, 10.88], [9.56, 5.16, 10.4], [4.89, 10.26, 4.76], [9.85, 11.17, 9.87]], "Ta": [[4.64, 0.46, 3.95], [8.02, 8.98, 1.47], [0.98, 0.54, 2.47], [1.46, 7.9, 10.28], [7.07, 8.35, 9.49], [1.3, 6.33, 2.42], [7.88, 5.99, 11.27], [10.29, 4.07, 0.3], [3.05, 5.08, 9.06], [2.09, 1.02, 5.94], [4.66, 2.63, 7.43], [5.84, 11.05, 0.49], [2.54, 3.77, 3.8], [10.71, 0.21, 7.94], [5.95, 5.67, 8.18], [1.51, 8.84, 6.55], [10.1, 9.32, 10.32], [1.24, 2.29, 9.24]], "Ti": [[7.84, 5.34, 2.96], [8.29, 5.38, 5.97], [2.08, 3.47, 0.69], [10.06, 8.04, 7.33], [4.43, 2.03, 10.77]], "Zr": [[10.62, 8.91, 3.89], [2.05, 11.01, 10.98], [5.67, 3.54, 4.14], [9.69, 0.62, 0.85]]}}, "density": {"method": "The volume that VASP's r²SCAN+rVV10 gave after the learned potential's quench.", "known_error": "It was 4% from the measured density (root mean square) in 45 oxide glasses and dense films.", "g_per_cm3": 6.49}, "thermal_conductivity": {"method": "Calculated by the harmonic theory of Allen and Feldman, in r²SCAN+rVV10 without spin, by our plane-wave PAW DFT code. That relaxed the cell's atoms again at its volume, to 0.003 eV/Å, and found its force constants by perturbation theory, at 500 eV and Γ. They were interpolated to 4×4×4 wavevectors, with the long-ranged forces of the Born charges. A mode's diffusivity sums its couplings to the others by the heat flux, and we gave that sum's delta function a Gaussian's standard deviation of 1.1 meV, which is four spacings of the lower half of the modes. The modes have Bose–Einstein statistics, and the structure is frozen at every temperature. Anharmonicity, the long free paths of sound waves, any electrons' heat and a film's interfaces are left out.", "known_error": "It usually reads low, and it failed its check on films. For about 55 bulk oxide glasses at room temperature, it gave a median 0.8 of the measured value, and 0.65 to 1.1 for eight in ten. About a quarter of those were measured as diffusivities, which we multiplied by our own heat capacities. For 19 oxide and nitride films the median was 0.8 too, but that range was 0.5 to 1.6, and it predicted the changes between one laboratory's films no better than assuming none. In–Zn and In–Ga–Zn oxides read 0.45 to 0.75, and no oxide of Hf or Zr could be checked. Other temperatures are nearly unchecked, and the cold values can be much lower still, as Si₃N₄'s was at 100 K.", "at_300_k_w_per_m_k": 0.601, "along_x_y_and_z_at_300_k_w_per_m_k": [0.586, 0.591, 0.626], "by_temperature_w_per_m_k": {"100 K": 0.319, "150 K": 0.424, "200 K": 0.502, "250 K": 0.559, "300 K": 0.601, "400 K": 0.656, "500 K": 0.687, "600 K": 0.706}}, "dielectric_response": {"method": "Perturbation theory in r²SCAN+rVV10 by our DFT code, on a shifted 2×2×2 mesh, with the ions' part from the harmonic modes at Γ. One soft mode can dominate that part in a cell.", "known_error": "These weren't themselves checked against measurements. In 356 oxide cells both constants were a median 2% above those of a method in VASP, whose static constant erred by about 25% against measured oxides. That one was 1.6 to 1.8 times too high for five of nine films with much La or Zr, and only 0.4 to 0.6 of the four highest measured constants, those of Nb₂O₅, SrTa₂O₆, LaLuO₃ and a bismuth borate.", "electronic_dielectric_constant": 4.02, "static_dielectric_constant": 17.7, "mean_born_charges_e": {"Ba": 2.94, "O": -2.33, "Ta": 5.59, "Ti": 4.54, "Zr": 4.97}}, "run_times": ["r²SCAN+rVV10 relaxation, perturbation theory with a field and Allen–Feldman sums in our DFT code (102 atoms): 557 s on 16 vCPUs (AMD EPYC)."]}